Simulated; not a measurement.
{"formula": "Ti2VAlC", "space_group": "P4/mmm", "property": "magnetic ground state among collinear orders", "method": {"name": "r²SCAN", "program": "dft", "known_error": "On metals of V to Ni other than oxides and halides in our tests, it told rightly whether a magnet has a net moment or is an antiferromagnet in 82 of 96, made strong magnets' net moments 14% too large on average, and gave moments to 13 of 22 that have no magnetic order. Its competing phases and elements may have used any of our builds. Put on one zero, their energies agreed within 0.13 meV per atom in nine of ten, but about one magnetic run in fifty ended in another state."}, "notes": ["The moments are spins alone, and a site's is that within a sphere whose radius is about 0.4 of its atom's shortest bond.", "Plain r²SCAN's moments in the antiferromagnetic metals that we tested were about right where the measured ones are large, but 1 to 2 μB too high where those are about 2 μB or less. Plain r²SCAN also gives moments, small or large, to many metals that have no magnetic order."], "caution": "Some of these results are doubtful; see the notes after them.", "structure": {"cell": {"a": 4.186, "c": 3.972}, "sites": [["Ti", "2e", 0, 0.5, 0.5], ["V", "1a", 0, 0, 0], ["Al", "1c", 0.5, 0.5, 0], ["C", "1b", 0, 0, 0.5]], "relaxed_in": "r²SCAN", "starting_structure": "a calculated one from the Alexandria database"}, "values": {"magnetic_order": "antiferromagnetic", "kind_of_order_is_decided_in_this_method": true, "net_moment_μB_per_formula_unit": 0.0, "site_moments_μB": {"V": [1.02, -1.02]}, "list_of_orders": [{"order": "the ground state's order (spins opposed in all of the V–V pairs at 3.94 Å and none at 4.20 Å)", "energy_meV_per_magnetic_atom": -101}, {"order": "spins opposed in all of the V–V pairs at 3.94 Å and half at 4.20 Å (0.7 μB on V)", "energy_meV_per_magnetic_atom": -29}, {"order": "parallel spins (0.8 μB on V)", "energy_meV_per_magnetic_atom": 0}, {"order": "spins opposed in all of the V–V pairs at 3.94 Å and all at 4.20 Å (0.5 μB on V)", "energy_meV_per_magnetic_atom": 18.6}]}, "ground_state": {"method": "r²SCAN", "program": "dft", "energy_above_hull_meV_per_atom": 60}, "notes_on_the_results": {"notes": ["By their coarse meshes of k-points, the list's energies can be several meV off.", "Spins are opposed in all of the V–V pairs at 3.97 Å and in none at 4.19 Å. The spins form alternating (001) layers, 4.0 Å apart.", "This is the lowest state found from seven collinear starts. The list's distances and energies, per V, are from rougher runs with fewer k-points, on the structure relaxed from parallel spins. With the two compared states relaxed and with the full k-points, this state lies 100 meV per V below parallel spins. The list leaves out further states, from +45 up."]}}